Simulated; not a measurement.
{"formula": "BaAuIn5", "space_group": "P4/mmm", "property": "optical response and colour of a metal", "method": {"name": "r²SCAN", "program": "dft", "known_error": "In our tests on 21 metals, its reflectance near 633 nm missed the measured one by 4 percentage points in the median, but by 19 to 28 in copper, TiN and AuAl₂, and in an earlier test by 38 in VN."}, "notes": ["The spectrum is that of independent particles, without local fields or spin–orbit coupling. The free electrons' damping isn't calculated, but taken as 0.1 eV. The transitions between bands are smeared by 0.1 eV, and their lifetimes, which would smooth peaks and dips, are left out.", "A reflectance is a flat surface's at normal incidence, and the colour is that of its mirror reflection in daylight. They and ε are means over polarisations. The film is free-standing and has that mean ε, and the sunlight is AM1.5G. The sphere is far smaller than the wavelength, and a value for a range is a mean over photon energy.", "The lowest plasmon is taken as the first energy at which ε₁ rises through zero with an ε₂ under 2, or under 5 if that zero is sharp. The strongest peak of energy loss can lie far higher. Over 8 eV ε₁ often grazes zero, so the plasmon can be many eV wide, and another zero could have counted. Its energy hasn't been tested against measurement."], "structure": {"cell": {"a": 4.94, "c": 7.887}, "sites": [["Ba", "1a", 0, 0, 0], ["Au", "1b", 0, 0, 0.5], ["In", "1c", 0.5, 0.5, 0], ["In", "4i", 0, 0.5, 0.3045]], "relaxed_in": "r²SCAN", "starting_structure": "a calculated one from the Alexandria database"}, "values": {"unscreened_plasma_energy_of_free_electrons_eV": 5.27, "least_unscreened_plasma_energy_over_polarisations_eV": 4.72, "polarisation_of_plasmon_and_onset": "across c", "lowest_plasmon_eV": 11.1, "interband_onset_eV": null, "reflectance_percent": {"450 nm": 68, "550 nm": 69, "633 nm": 74, "650 nm": 75}, "permittivity_at_633_nm": {"ε1": -17, "ε2": 19}, "interband_ε2": {"0.5 eV": 79, "0.75 eV": 55, "1 eV": 46, "1.25 eV": 43, "1.5 eV": 38, "2 eV": 18, "3 eV": 9.2, "5 eV": 3.7}, "plasmonic_quality_−ε1/ε2_at_633_nm": 0.9, "colour_CIELAB": {"L*": 87, "a*": 1, "b*": 1, "C*": 2}, "sunlight_absorbed_by_an_opaque_piece_percent": 27, "daylight_through_a_10_nm_film_percent": 22, "width_of_hyperbolic_range_eV": 0.0, "absorption_of_a_small_sphere_in_water_um2_per_um3": {"400 to 700 nm": 15, "700 to 1350 nm": 3.0}, "mean_interband_ε2_from_800_to_2500_nm": 50}, "ground_state": {"method": "r²SCAN", "program": "dft", "energy_above_hull_meV_per_atom": 138, "magnetic_order": "none"}, "notes_on_the_results": {"notes": ["The free electrons' plasma energy is 5.27 eV (5.5 across c and 4.7 along c). The plasmon is given for light polarised across c, where the crystal conducts best. With the transitions between bands, the lowest plasmon lies at 11.10 eV, where that polarisation's ε₁ rises through zero and ε₂, with the free electrons' part, is 0.53.", "For light polarised across c, the ε₂ of the transitions between bands is already over 1 at 0.3 eV, the lowest energy that is looked at, so no onset is given. A clear window, in which it stays under 1 just above the plasmon, is looked for only where the plasmon lies under 5 eV.", "At 633 nm, depending on the polarisation, it reflects 76% across c and 70% along c, a contrast of 6 points.", "The absorption of a small sphere of it in water has no strong, clear peak between 0.5 and 5 eV, but rises to 145 μm² per μm³ by 5 eV. The sphere's plasmon needs ε₁ near −3.5 and a small ε₂."]}, "run_times": {"this_property": ["r²SCAN single point with independent-particle optics (7 atoms, 300 k-points, 75-point k-mesh for the optics, 107 bands, k·p interpolation between the k-points): 58 s on 4 vCPUs (Intel Xeon)."]}}